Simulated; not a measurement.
{"formula": "Co2FeGe", "space_group": "Fm-3m", "property": "relaxed structure and ground state", "method": {"name": "AM05", "program": "VASP 6.6.1", "in_general": "The crystal is relaxed with density functional theory in VASP, a plane-wave PAW code, using AM05, a GGA functional, with spin. DFT starts from a learned potential's guess (PET-MAD or PET-OMat) where that lies near the starting structure, and from the starting structure too where the guess goes far. A few collinear magnetic orders are tried wherever a moment survives, and the relaxation keeps the starting symmetry unless such an order lowers it. All this is at 0 K, for perfectly ordered crystals, without zero-point energy, spin–orbit coupling, a Hubbard U or long-range dispersion forces. VASP gives the energies, forces and stresses, and our own optimiser moves the atoms and the cell, with the stress corrected for the finite cutoff."}, "structure": {"cell": {"a": 5.64}, "sites": [["Co", "8c", 0.25, 0.25, 0.25], ["Fe", "4a", 0, 0, 0], ["Ge", "4b", 0.5, 0.5, 0.5]], "relaxed_in": "AM05", "starting_structure": "a calculated one from the Materials Project", "before_relaxation": {"space_group": "Fm-3m", "cell": {"a": 5.703}, "sites": [["Co", "8c", 0.25, 0.25, 0.25], ["Fe", "4a", 0, 0, 0], ["Ge", "4b", 0.5, 0.5, 0.5]]}}, "values": {"volume_Å3_per_atom": 11.21, "density_g_per_cm3": 9.12, "formation_energy_eV_per_atom": -0.181, "band_gap_eV": 0.0, "magnetic_order": "ferromagnetic", "net_spin_moment_μB_per_formula_unit": 5.36, "largest_atomic_spin_moment_μB": 2.74}, "notes_on_the_results": {"notes": ["Relaxed Co₂FeGe: space group Fm-3m, 4 atoms in the primitive cell, 11.21 Å³ per atom, 9.12 g/cm³", "Neighbours: Co has 4 Ge at 2.44 Å, 4 Fe at 2.44 Å and 6 Co at 2.82 Å. Fe has 8 Co at 2.44 Å and 6 Ge at 2.82 Å. Ge has 8 Co at 2.44 Å and 6 Fe at 2.82 Å. The shortest Fe–Fe distance is 3.99 Å and Ge–Ge 3.99 Å.", "Formation energy: −0.181 eV per atom, from ferromagnetic hcp Co (space group P6_3/mmc), hcp Fe (space group P6_3/mmc, antiferromagnetic in AM05, unlike the real metal; AM05 puts this form 46 meV per atom lower than bcc Fe) and Ge (space group Fd-3m).", "Magnetism: ferromagnetic, with a net moment of 5.36 μB per formula unit (μ₀M = 1.392 T). The moments within atomic spheres, whose radii are about 0.4 of each atom's shortest bond and so grow with it, are Co 1.31, Fe 2.74 μB.", "This is the lowest state found from nine collinear starts. On the structure relaxed from parallel spins, rougher runs with fewer k-points give the states these energies in meV per Co or Fe atom, by the share of pairs that are opposed: parallel, 0; 1/4 of Co–Fe at 2.44 Å and 1/3 of Co–Co at 2.82 Å (1.0 μB on Co), +72; 1/4 of Co–Fe at 2.44 Å and half of Co–Co at 2.82 Å (0.9 μB on Co), +83. With each relaxed and with the full k-points, the best other state of short period lies 74 meV per Co or Fe atom higher. An order that turns over less often, as with two layers up and two down, or unevenly, as with one spin in four, lies closer to parallel spins, at +57 meV per Co or Fe atom with the full k-points, but isn't counted as the best other state. The list leaves out further states, from +121 up.", "Band gap (AM05): none, so it is a metal. The density of states at the Fermi level, averaged over about 0.1 eV, is 1.00 per eV per atom. Its spin polarisation is 62%, in favour of the minority spin."]}, "run_times": {"this_calculation": ["VASP, AM05 single point, 10 runs: from 17 s (4 atoms, 8×8×8 k-mesh, light settings) to 2.6 min (8 atoms, 500 k-points, spin-polarised) on 16 vCPUs, summing to 11 min.", "VASP, AM05 single point, 2 runs (16 atoms, spin-polarised): 4.1 min (128 k-points, light settings) and 9.3 min (240 k-points) on 32 vCPUs (AMD EPYC).", "The learned potential PET-OMat, finite-difference Hessian to precondition DFT's relaxation, 6 runs: from 9 s (4 atoms) to 11 s (8 atoms) on 4 vCPUs, summing to 63 s.", "VASP, AM05 relaxation, 5 runs (spin-polarised): from 92 s (4 atoms, 13×13×13 k-mesh, 3 steps) to 14 min (8 atoms, 216 k-points, 6 steps) on 16 vCPUs, summing to 28 min.", "VASP, AM05 relaxation (16 atoms, 108 k-points, spin-polarised, 7 steps): 26 min on 32 vCPUs (AMD EPYC).", "VASP, AM05 single point with band energies (4 atoms, 13×13×13 k-mesh, bands at 96 k-points, spin-polarised): 62 s on 16 vCPUs (AMD EPYC).", "Together these used 32 vCPU-hours."]}}